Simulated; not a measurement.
{"formula": "LaIrCuGa2", "space_group": "P4/nmm", "property": "Bader charges", "method": {"name": "r²SCAN, with Bader's analysis of the density", "program": "our DFT code", "known_error": "In our tests on over 100 crystals, our DFT code's and VASP's mean charges of an element differed by 0.01 e in the median, and by about 0.3 e at most, in perchlorates, where our DFT code's match a calculation with all the electrons."}, "notes": ["Sites are numbered by element in the order of the structure's list, and are given only where an element's atoms differ by 0.05 e or more.", "A Bader charge is not an oxidation state: in a salt it's usually smaller, and in an alloy it also counts how the atoms share the space.", "Our own script averages the atoms' charges, and gives any maximum of the density on a bond between two like atoms of a non-metal or metalloid to those atoms.", "Electrons between the atoms, as in an electride, count as an atom's unless the density has a maximum there.", "The values leave out spin–orbit coupling."], "structure": {"origin_choice": 2, "cell": {"a": 4.288, "c": 10.083}, "sites": [["La", "2c", 0.25, 0.25, 0.2438], ["Ir", "2a", 0.75, 0.25, 0], ["Cu", "2c", 0.25, 0.25, 0.6269], ["Ga", "2b", 0.75, 0.25, 0.5], ["Ga", "2c", 0.25, 0.25, 0.8736]], "relaxed_in": "r²SCAN", "starting_structure": "a calculated one from the Open Quantum Materials Database"}, "values": {"mean_charges_e": {"La": 1.59, "Ir": -1.04, "Cu": -0.62, "Ga": 0.04}, "charges_of_unlike_sites_e": {"Ga1": -0.17, "Ga2": 0.24}, "mean_basin_volumes_Å3": {"La": 21.2, "Ir": 21.5, "Cu": 17.4, "Ga": 16.2}}, "ground_state": {"method": "r²SCAN", "program": "our DFT code", "energy_above_hull_meV_per_atom": 13, "magnetic_order": "none"}, "run_times": {"this_property": ["Our DFT code, r²SCAN single point with Bader charges (10 atoms, 486 k-points): 44 s on 4 vCPUs (AMD EPYC)."]}}